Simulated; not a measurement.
{"formula": "Ca2CuNSe", "space_group": "P4/mmm", "property": "relaxed structure and formation energy", "method": {"name": "r²SCAN", "program": "dft", "known_error": "On compounds other than oxides and halides in our tests, it missed measured formation enthalpies by 0.06 eV per atom and volumes by 1.6% on average. Its competing phases and elements may have used one too. Put on one zero, their energies agreed within 0.13 meV per atom in nine of ten, but about one magnetic run in fifty ended in another state."}, "notes": ["A learned potential took the relaxation's first steps, and DFT finished it. No distortion of lower symmetry was looked for, except any that an order of spins or orbitals brings, so the crystal may be unstable against one.", "The hull is built from a list of measured and predicted phases of these elements, in the same method. Most of those were relaxed by a learned potential and then loosely by DFT, which in a few left the potential's cell as it was.", "In our tests the cohesive energies of 22 transition metals missed by 0.4 eV per atom on average, and a compound carries its elements' errors in proportion.", "Our list of phases has no other structure of this formula, so none was compared.", "r²SCAN puts Cu's and Ag's filled d levels too high, so such a compound's gap is typically 0.6 to 1.1 eV too narrow, and can close."], "caution": "Some of these results are doubtful; see the notes after them.", "values": {"formation_energy_eV_per_atom": -1.242, "energy_above_hull_meV_per_atom": 83, "cohesive_energy_eV_per_atom": 4.32, "band_gap_eV": 0.48, "gap_is_direct": false, "least_direct_gap_eV": 1.33, "density_g_per_cm3": 4.3, "volume_Å3_per_atom": 18.26, "magnetic_order": "none", "dimensions_of_bonding": 3, "is_polar": false, "nearest_neighbours_Å": {"Cu–N": 1.88, "Ca–N": 2.47, "Ca–Se": 3.1}, "neighbours": {"Ca": "2 N at 2.47 Å (180° apart), 4 Cu at 3.10 Å and 4 Se at 3.10 Å [CaN₂Se₄ octahedron, angles 74 to 106°]", "Cu": "2 N at 1.88 Å (180° apart)", "N": "2 Cu at 1.88 Å (180° apart) and 4 Ca at 2.47 Å", "Se": "8 Ca at 3.10 Å"}, "shortest_distances_of_other_pairs_Å": {"Ca–Ca": 3.49, "Cu–Cu": 3.75}, "lowest_mixture_of_other_formulas": [{"formula": "CaCuN", "space_group": "P4_2/mmc", "share_of_atoms": 0.6, "formation_energy_eV_per_atom": -0.658, "structure_is_from": "Alexandria"}, {"formula": "CaSe", "space_group": "Fm-3m", "share_of_atoms": 0.4, "formation_energy_eV_per_atom": -2.324, "structure_is_from": "the Materials Project"}], "energy_above_that_mixture_meV_per_atom": 83}, "structure": {"cell": {"a": 4.934, "c": 3.751}, "sites": [["Ca", "2e", 0, 0.5, 0.5], ["Cu", "1a", 0, 0, 0], ["N", "1b", 0, 0, 0.5], ["Se", "1c", 0.5, 0.5, 0]], "relaxed_in": "r²SCAN", "before_relaxation": {"source": "a calculated one from the Alexandria database", "space_group": "P4/mmm", "cell": {"a": 4.962, "c": 3.781}, "sites": [["Ca", "2e", 0, 0.5, 0.5], ["Cu", "1a", 0, 0, 0], ["N", "1b", 0, 0, 0.5], ["Se", "1c", 0.5, 0.5, 0]]}}, "notes_on_the_results": {"notes": ["With a gap as narrow as this crystal's, r²SCAN can put the wrong valley lowest, as it does in Ge.", "Through its 2 N and 4 Se, Ca shares faces with 4 Ca, edges with 4 Ca, and corners with 14 Ca (Ca–N/Se–Ca 111 to 180°). That count leaves out Cu.", "The formation energy is relative to fcc Ca, fcc Cu, N₂ molecules and trigonal Se.", "No moments survive from a start with parallel spins.", "The band gap is indirect, from Z to Γ. The least direct gap lies at R."]}, "run_times": {"relaxation_and_ground_state": ["The learned potential PET-MAD, first guess at the structure, which DFT may not use (5 atoms): 20 s on 4 vCPUs (AMD EPYC).", "r²SCAN single point, 2 runs (5 atoms): 7 s (432 k-points) and 9 s (96 k-points, spin-polarised) on 4 vCPUs (AMD EPYC).", "r²SCAN relaxation (5 atoms, 180 k-points, 4 steps): 10 s on 4 vCPUs (AMD EPYC).", "r²SCAN single point with band energies, 2 runs (5 atoms, 250 k-points): 8 s (bands at 18 k-points) and 12 s (bands at 153 k-points) on 4 vCPUs (AMD EPYC).", "Together these used 4.4 vCPU-minutes."]}}